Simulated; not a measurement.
{"formula": "Zr2CO", "space_group": "R3m", "property": "surface energy and work function", "of": {"face": "(0 0 0 1)", "terminations": ["O, with Zr at 1.51 Å beneath it as cut", "Zr, with C at 1.34 Å beneath it as cut"]}, "method": {"name": "r²SCAN on a slab", "program": "dft", "known_error": "In our r²SCAN tests, work functions were 0.2 eV too low on average and up to 0.7 (37 faces of 16 crystals), and five elements' mean surface energies within 21% of measurement; compounds' are untested."}, "notes": ["The surface stress is rough: in our test on one face of a metal, it went from 0.8 to 1.9 N/m with the mesh and the thickness.", "The cut breaks 33.3 Zr–O (2.46 Å) and 11.1 Zr–Zr (3.12 Å) bonds per nm², for the two new faces together.", "The slab's two sides differ, so its energy and stress are their means, and any pair of numbers is in the order of the terminations.", "The slab is bare and stoichiometric. A learned potential (PET-OMat) chose its cut and starting positions, from which r²SCAN relaxed it, with its middle held. A reconstruction may have been missed, and no other thickness was tried."], "values": {"mean_surface_energy_J_per_m2": 1.61, "work_function_eV": [5.52, 4.44], "mean_tensile_surface_stress_averaged_over_directions_N_per_m": -2.2, "outer_atoms_move_out_from_slab_middle_A": [{"O": -0.38}, {"Zr": -0.02}]}, "structure": {"cell": {"a": 3.226, "c": 17.039}, "sites": [["Zr", "3a", 0, 0, 0], ["Zr", "3a", 0, 0, 0.1832], ["C", "3a", 0, 0, 0.5883], ["O", "3a", 0, 0, 0.7611]], "relaxed_in": "r²SCAN", "starting_structure": "a calculated one from the Alexandria database", "slab": {"atoms": 12, "thickness_A": 17.0, "surface_cell": {"a": 3.23, "b": 3.23, "gamma": 120.0}}}, "ground_state": {"method": "r²SCAN", "program": "dft", "energy_above_hull_meV_per_atom": 85, "magnetic_order": "none"}, "notes_on_the_results": {"notes": ["The remaining notes are on the crystal's structure and ground state.", "Another structure of this formula, one built by analogy with a form of Zr₆C₃O₂N, in space group R-3m, lies 58 meV per atom below the crystal."]}, "run_times": {"this_property": ["The learned potential PET-OMat, first guess at the structure, which DFT may not use (4 atoms): 6 s on 4 vCPUs (Intel Xeon).", "The learned potential PET-OMat, screening and relaxations of candidate slabs, 3 runs (at most 112 atoms): from 65 s (1 face) to 2.0 min (12 faces) on 16 vCPUs (AMD EPYC), summing to 4.2 min.", "r²SCAN relaxation in a fixed cell, 3 runs (cell with vacuum): from 6 s (12 atoms, 144 k-points, 5 steps) to 74 s (24 atoms, 84 k-points, 7 steps) on 16 vCPUs, summing to 2.1 min.", "r²SCAN single point, 4 runs: from 18 s (12 atoms, 289 k-points, cell with vacuum) to 1.9 min (4 atoms, 4,250 k-points) on 4 vCPUs (Intel Xeon), summing to 5.0 min.", "r²SCAN single point, 2 runs (24 atoms, 170 k-points, cell with vacuum): 17 to 87 s each on 16 vCPUs.", "Together these used 2.5 vCPU-hours.", "These runs were for 3 cuts of its faces together."]}}